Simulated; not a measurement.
{"formula": "Cu2ZnO4", "space_group": "Pbcm", "property": "band gap", "method": {"name": "HSE06, without phonons or spin–orbit coupling, but for the values that name the coupling", "program": "dft", "known_error": "In our one test on a compound with trivalent Cu, Ag or Au, the mixed-valent AgO, HSE06's gap was a few tenths of an eV narrower than the measured one, though it often overstates other metals' gaps between d levels."}, "notes": ["If this gap lies between the filled and the empty d levels of Cu, HSE06 may overstate it, since in pyrite it sets such levels over 1 eV farther apart than GW does (Zhang and Jiang, 2021, Front. Chem. 9, 747972).", "HSE06's band edges were sought on its k-mesh, at points where the ground state's bands lie at or near their edges, and where its own levels pointed to a narrower gap. So a place that symmetry doesn't fix is usually taken from those bands, and is only rough.", "Coordinates of k are in the reciprocal axes of the conventional cell."], "structure": {"cell": {"a": 3.038, "b": 9.821, "c": 9.125}, "sites": [["Cu", "8e", 0.1563, 0.1152, 0.0691], ["Zn", "4d", 0.3636, 0.8482, 0.25], ["O", "4c", 0.5074, 0.25, 0], ["O", "4d", 0.1414, 0.2008, 0.25], ["O", "8e", 0.1344, 0.0436, 0.616]], "relaxed_in": "r²SCAN", "starting_structure": "a calculated one from the Materials Project"}, "values": {"band_gap_eV": 1.71, "gap_type": "indirect", "valence_top_at": "near k = (0, 0.27, 0)", "conduction_bottom_at": "zone-boundary point k = (0.5, 0, 0)", "least_direct_gap_eV": 1.9, "least_direct_gap_at": "near k = (0.33, 0, 0)", "band_gap_with_spin_orbit_eV": 1.71}, "ground_state": {"method": "r²SCAN", "program": "dft", "energy_above_hull_meV_per_atom": 68, "band_gap_eV": 0.32, "magnetic_order": "none"}, "notes_on_the_results": {"notes": ["Spin–orbit coupling doesn't change the gap in r²SCAN on this structure, and so is taken not to change HSE06's.", "In hindsight, the test on AgO probably shows no error of HSE06's.", "The remaining notes are on the crystal's structure and ground state.", "The crystal lies 68 meV per atom above another structure of this formula, one from the Materials Project in space group Fd-3m."]}, "run_times": {"this_property": ["HSE06 single point with band energies (28 atoms, 81 k-points, bands at 14 k-points): 70 s on 16 vCPUs (AMD EPYC).", "r²SCAN+SOC single point with band energies (28 atoms, 81 k-points, with a search for the band edges over many further k-points): 34 s on 16 vCPUs (AMD EPYC).", "Together these used 28 vCPU-minutes.", "Of these, the runs added for a study of the band edges with spin–orbit coupling (methods run: r²SCAN+SOC) used 9.1 vCPU-minutes.", "A calculation may also rest on runs that weren't added for it."]}}